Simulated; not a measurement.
{"formula": "MgCr2Pd8", "space_group": "C2/m", "property": "plasma frequency and Fermi velocity", "method": {"name": "r²SCAN", "program": "The DFT code and BoltzTraP2 26.3.1", "known_error": "In our tests on 28 metals, its plasma frequencies missed the measured ones by 13% in the median and were mostly too high, most of all in the magnets Fe and FeSn, at 1.7 and 2.6 times the measured."}, "notes": ["BoltzTraP2 interpolated the bands from 7352 irreducible k-points. The sums over the Fermi surface are at 300 K, without spin–orbit coupling. The plasma frequency is Drude's, unscreened. All electrons are taken to have one mean free path λ, which isn't calculated. Correlations that make electrons heavier are left out.", "These are the figures of the magnetic order that is given, and can change much with that order.", "The remaining notes are on the crystal's structure and ground state.", "r²SCAN puts the magnetic metals Cr, Fe and Co too low in energy beside many of their compounds, so one that has been made can seem unstable, most of all where that element is among its competing phases.", "A non-collinear magnetic order, of which none was calculated, may be lower.", "r²SCAN can give a metal moments that are too large, or that the real one lacks, and can choose the wrong order."], "structure": {"cell": {"a": 13.945, "b": 3.953, "c": 6.193, "beta": 106.26}, "sites": [["Mg", "2a", 0, 0, 0], ["Cr", "4i", 0.274, 0, 0.3588], ["Pd", "4i", 0.096, 0, 0.4608], ["Pd", "4i", 0.1816, 0, 0.9179], ["Pd", "4i", 0.3581, 0, 0.8059], ["Pd", "4i", 0.4548, 0, 0.2718]], "relaxed_in": "r²SCAN", "starting_structure": "a calculated one from the Alexandria database"}, "values": {"plasma_frequency_eV": 2.73, "rms_fermi_velocity_1e5_m_per_s": 2.49, "resistivity_times_mean_free_path_1e-16_ohm_m2": 19.7, "lowest_plasma_frequency_eV": 2.37, "highest_plasma_frequency_eV": 2.89, "resistivity_times_mean_free_path_along_best_axis_1e-16_ohm_m2": 17.4, "resistivity_times_mean_free_path_along_worst_axis_1e-16_ohm_m2": 26.7}, "ground_state": {"method": "r²SCAN", "program": "dft", "energy_above_hull_meV_per_atom": 17, "magnetic_order": "antiferromagnetic"}, "notes_on_the_results": {"notes": ["The plasma frequency is 2.89 eV at 3° from the normal to the ab plane, 2.88 along b and 2.37 at 3° from a, with a root mean square of 2.73. On their own k-mesh, these sums have 0.68 states per eV and atom at the Fermi level.", "The resistivity times λ is 17.4 × 10⁻¹⁶ Ω m² along b, 17.5 at 14° from the normal to the ab plane and 26.7 at 14° from a, with a harmonic mean of 19.7."]}, "run_times": {"this_property": ["r²SCAN single point with band energies, 33 runs (11 atoms, 600 k-points, spin-polarised): from 50 s (bands at 128 k-points) to 2.3 min (bands at 432 k-points) on 16 vCPUs, summing to 48 min.", "BoltzTraP2, band interpolation and Boltzmann transport, 4 runs (11 atoms): from 6 s (14 bands, 128 irreducible k-points) to 44 s (16 bands, 2,740 irreducible k-points) on 4 vCPUs (AMD EPYC), summing to 68 s.", "BoltzTraP2, band interpolation and Boltzmann transport (11 atoms, 16 bands, 7,352 irreducible k-points): 2.6 min on 32 vCPUs (AMD EPYC).", "Together these used 14 vCPU-hours."]}}